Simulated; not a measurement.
{"material": "amorphous SiO₂/largely crystalline HfO₂ with an oxide layer of 75% La and 25% Al", "family": "dipole layers between amorphous silica and largely crystalline hafnia", "design": {"dopant": "La", "codopant": "Al", "share": 25}, "added_cations_1e14_per_cm2": {"Al": 1.81, "La": 5.44}, "method": "Learned potentials made this structure. NEP89 quenched the two films, and PET-MAD relaxed them, and then, with every mass set to 25 u, melted the middle of the stack at 5000 K, held it at 3200 K for 4.5 ps, cooled it to 1400 K in 9 ps and then to 100 K, and relaxed it. r²SCAN at 500 eV (PAW, Γ point, dipole correction) then relaxed it for up to 12 steps, towards 0.12 eV/Å. Atoms tagged 0 stayed where the potentials put them, and those tagged 2 moved as one body. The undoped stacks' and crystalline oxides' values were calculated beforehand in the DFT code, with the same PAW files. A threshold shift is the vacuum step of a blank, which is the same stack with a layer of HfO₂, less this stack's.", "check_against_measurements": "This method missed its check: for six elements, differences between mean shifts were 0.32 V off, where 0.25 was allowed and predicting no change gives 0.44. That supports a large change's direction, and not its size. The other quantities are unchecked. Measured with Al alone, in other stacks: +40 mV for each 10¹⁴/cm² (Suarez-Segovia et al., IEEE Electron Device Letters), and +0.12 V for 0.56 nm of its oxide (Zheng et al., IEEE Transactions on Electron Devices, 2022).", "limits": "There is no silicon channel, gate metal or fixed charge, and the layer was put at the interface by hand. The potentials have no explicit long-range electrostatics. PET-MAD's energies favour large dipoles more than r²SCAN's do, so it probably exaggerates differences between layers. The slab's free faces can set its gap. The melt's height is fixed by an assumed volume for each oxide, which the added thickness mostly repeats.", "note": "This is one small glass. Its step scatters from glass to glass by 0.6 to 1.2 V, depending on the layer, so only the mean of many is a prediction. A state's shares are as the DFT code divides it among the atoms, and another division would give other shares.", "zero_of_the_shifts": "The blank only adds HfO₂ to HfO₂, which should shift nothing, yet its vacuum step lies 0.26 ± 0.05 V from that of the stack with no layer, for an unknown cause. So the zero of these shifts is unsure by about that much, and those from the blank were mostly more negative than the measured ones.", "threshold_shift_of_all_cells_V": {"mean": -0.486, "standard_error": 0.073, "cells": 128, "mean_from_the_stack_with_no_layer": -0.221}, "r2SCAN": {"vacuum_step_hafnia_less_silica_eV": -0.954, "slab_gap_eV": 4.144, "highest_filled_state_shares": {"Si": 0.03, "O": 0.94, "Hf": 0.02, "La": 0.01, "Al": 0.01}, "lowest_empty_state_shares": {"Si": 0.0, "O": 0.39, "Hf": 0.61, "La": 0.0, "Al": 0.0}, "threshold_shift_V": -0.465, "largest_force_left_eV_per_angstrom": 0.116, "dopants": {"Al": {"effective_coordination_number": 3.97, "oxygen_bond_angstrom": 1.767, "share_of_its_oxygens_on_Si": 0.25, "share_of_its_oxygens_on_Hf": 0.62}, "La": {"effective_coordination_number": 5.28, "oxygen_bond_angstrom": 2.434, "share_of_its_oxygens_on_Si": 0.62, "share_of_its_oxygens_on_Hf": 0.38}}, "Si_O_Si_bridges": 41, "oxygens_on_one_Si": 14, "O_O_bonds": 0}, "structure_from_the_learned_potentials": {"cell_angstrom": [10.5, 10.5, 29.0], "elements": "Si O O Si Si Si Si O O Si Si O Si O O O O O O Si O O Si O O O O Si O Si O Si O O O O O O Si O O O Si O Si O Si Si O Si O Si Si O O Si O O O O O O O Si O Si O O O O O O O O O Hf Hf Hf O O O Hf O Hf O Hf O Hf Hf Hf O O O Hf O O Hf Hf O O Hf Hf O O O Hf O O Hf O O Hf O O O O O Hf Hf O O Hf O O Hf O O Hf Hf O O O O O O O O O O O Hf O O O La O O O O La O La Al O O La O Al O O La La O O", "tags": "00011000001101010111011001100101111101110100111110001101111001001010101012121222221222212211211211212121112211121121212211221222211121121121112211111111111111111111", "positions_angstrom": [[0.76, 0.581, 5.747], [4.452, 4.374, 7.913], [8.65, 3.185, 6.636], [6.037, 9.237, 13.334], [9.018, 4.204, 10.334], [4.683, 7.5, 6.446], [5.706, 1.906, 5.839], [0.191, 9.733, 6.453], [2.17, 0.05, 5.094], [8.631, 1.666, 6.047], [6.737, 6.13, 10.382], [5.104, 6.441, 10.182], [9.533, 9.768, 7.596], [4.205, 6.936, 18.069], [4.379, 6.017, 5.833], [9.254, 2.695, 10.782], [1.183, 1.844, 6.672], [10.316, 3.211, 18.293], [7.875, 5.506, 14.316], [8.992, 1.482, 11.845], [5.341, 3.475, 5.574], [5.799, 10.407, 9.343], [6.906, 6.433, 13.382], [3.704, 10.429, 7.349], [3.813, 7.754, 7.802], [3.146, 8.166, 10.432], [9.936, 5.164, 11.276], [9.352, 4.511, 7.24], [2.787, 3.875, 5.936], [2.479, 3.187, 13.124], [4.206, 8.718, 5.456], [3.954, 8.763, 15.3], [10.281, 9.75, 9.032], [10.204, 0.428, 11.865], [3.938, 3.339, 13.807], [7.708, 0.706, 11.136], [7.197, 1.58, 5.296], [7.328, 6.962, 9.151], [3.272, 4.293, 9.028], [7.31, 6.652, 11.795], [8.646, 0.603, 7.289], [3.95, 3.669, 10.367], [1.56, 3.396, 6.883], [2.054, 3.38, 8.428], [3.759, 7.146, 9.363], [2.647, 2.062, 11.895], [0.507, 5.596, 12.414], [3.87, 2.114, 10.838], [1.081, 7.082, 12.138], [7.62, 7.162, 7.595], [9.89, 1.242, 5.053], [4.726, 0.668, 8.379], [6.217, 0.239, 10.886], [6.624, 0.036, 14.011], [8.622, 8.436, 7.592], [9.361, 5.925, 15.064], [7.408, 4.626, 10.308], [3.649, 1.267, 9.472], [5.252, 1.486, 11.475], [9.582, 4.357, 8.836], [0.354, 4.46, 6.604], [10.383, 5.384, 13.875], [4.675, 0.869, 5.119], [4.265, 4.461, 6.288], [5.419, 5.855, 13.325], [3.661, 10.243, 5.724], [2.787, 5.81, 9.331], [8.454, 5.859, 7.011], [1.925, 4.645, 12.445], [5.608, 1.663, 7.456], [8.58, 2.172, 13.257], [6.298, 7.531, 6.708], [2.447, 1.838, 19.395], [6.415, 1.57, 23.944], [9.69, 6.858, 18.25], [4.976, 1.568, 22.418], [6.472, 1.524, 17.617], [10.232, 5.064, 22.414], [6.089, 10.317, 22.132], [8.859, 5.063, 23.882], [3.563, 6.824, 21.939], [10.227, 1.568, 22.416], [7.425, 3.498, 17.893], [4.974, 8.57, 22.424], [3.561, 10.322, 21.936], [7.562, 10.317, 23.516], [8.821, 3.308, 21.931], [3.319, 6.591, 19.829], [7.565, 6.816, 23.517], [7.565, 3.313, 23.514], [5.227, 8.736, 16.281], [4.414, 8.539, 20.115], [3.603, 8.574, 23.896], [0.548, 5.238, 18.218], [7.45, 4.979, 19.939], [8.815, 6.818, 21.932], [3.596, 0.014, 19.81], [8.389, 10.249, 19.783], [1.163, 8.569, 23.944], [9.988, 5.064, 20.154], [2.312, 6.818, 23.521], [8.673, 3.34, 19.682], [6.098, 3.317, 22.123], [9.96, 1.565, 20.324], [9.76, 10.359, 18.28], [3.696, 3.309, 19.883], [0.848, 3.316, 22.123], [6.42, 5.064, 23.944], [0.671, 1.316, 18.688], [7.221, 8.583, 19.952], [1.61, 7.023, 18.974], [2.314, 3.316, 23.518], [7.255, 9.996, 17.822], [0.772, 8.88, 16.628], [0.841, 6.818, 22.13], [9.807, 8.582, 20.287], [0.839, 10.319, 22.13], [8.371, 6.801, 19.779], [2.31, 10.319, 23.52], [8.855, 8.568, 23.887], [4.874, 3.105, 18.306], [5.757, 8.586, 18.299], [3.605, 1.569, 23.893], [3.57, 3.315, 21.935], [6.052, 4.909, 18.234], [6.09, 6.819, 22.133], [1.168, 5.066, 23.944], [10.226, 8.569, 22.416], [4.981, 5.066, 22.42], [2.147, 5.106, 16.87], [5.22, 1.824, 16.016], [10.288, 0.26, 14.954], [8.811, 10.319, 21.93], [4.806, 5.13, 20.163], [4.739, 1.577, 20.442], [6.415, 8.567, 23.947], [1.759, 9.954, 19.184], [9.293, 7.481, 15.279], [1.162, 1.572, 23.945], [7.5, 1.56, 19.539], [0.43, 8.554, 18.485], [1.349, 1.379, 16.761], [3.608, 5.067, 23.889], [8.855, 1.563, 23.889], [0.829, 9.332, 10.866], [4.851, 0.019, 18.316], [7.834, 1.554, 16.079], [2.296, 4.736, 19.532], [6.88, 6.8, 18.189], [6.319, 2.352, 14.162], [4.923, 4.968, 16.482], [3.276, 2.941, 16.208], [3.592, 6.119, 16.582], [5.945, 9.37, 11.708], [2.923, 9.988, 15.363], [3.51, 6.742, 12.585], [1.495, 2.753, 14.292], [1.262, 10.325, 15.807], [4.49, 8.826, 13.694], [3.291, 7.25, 15.247], [8.49, 9.56, 15.675], [9.896, 2.556, 15.363], [9.788, 4.966, 16.307], [6.972, 8.012, 13.871]]}, "structure_after_r2SCAN": {"cell_angstrom": [10.5, 10.5, 29.0], "elements": "Si O O Si Si Si Si O O Si Si O Si O O O O O O Si O O Si O O O O Si O Si O Si O O O O O O Si O O O Si O Si O Si Si O Si O Si Si O O Si O O O O O O O Si O Si O O O O O O O O O Hf Hf Hf O O O Hf O Hf O Hf O Hf Hf Hf O O O Hf O O Hf Hf O O Hf Hf O O O Hf O O Hf O O Hf O O O O O Hf Hf O O Hf O O Hf O O Hf Hf O O O O O O O O O O O Hf O O O La O O O O La O La Al O O La O Al O O La La O O", "tags": "00011000001101010111011001100101111101110100111110001101111001001010101012121222221222212211211211212121112211121121212211221222211121121121112211111111111111111111", "positions_angstrom": [[0.76, 0.581, 5.747], [4.452, 4.374, 7.913], [8.65, 3.185, 6.636], [5.492, 9.145, 13.279], [8.77, 4.152, 10.222], [4.683, 7.5, 6.446], [5.706, 1.906, 5.839], [0.191, 9.733, 6.453], [2.17, 0.05, 5.094], [8.631, 1.666, 6.047], [6.592, 6.142, 10.298], [4.99, 6.471, 10.079], [9.533, 9.768, 7.596], [3.374, 7.027, 17.868], [4.379, 6.017, 5.833], [8.908, 2.616, 10.625], [1.183, 1.844, 6.672], [9.517, 3.256, 18.114], [7.486, 5.443, 14.188], [8.705, 1.471, 11.776], [5.341, 3.475, 5.574], [5.712, 10.348, 9.344], [6.518, 6.362, 13.261], [3.704, 10.429, 7.349], [3.813, 7.754, 7.802], [2.948, 8.12, 10.413], [9.521, 5.113, 11.278], [9.352, 4.511, 7.24], [2.787, 3.875, 5.936], [2.023, 3.096, 12.929], [4.206, 8.718, 5.456], [3.227, 8.753, 15.036], [10.261, 9.78, 9.035], [9.994, 0.52, 11.874], [3.434, 3.377, 13.657], [7.498, 0.526, 11.176], [7.197, 1.58, 5.296], [7.294, 7.004, 9.147], [3.255, 4.305, 9.016], [7.089, 6.632, 11.749], [8.646, 0.603, 7.289], [3.863, 3.693, 10.404], [1.56, 3.396, 6.883], [2.054, 3.38, 8.428], [3.644, 7.164, 9.337], [2.371, 2.005, 11.702], [0.129, 5.567, 12.34], [3.705, 2.114, 10.786], [0.747, 7.027, 12.043], [7.62, 7.162, 7.595], [9.89, 1.242, 5.053], [4.726, 0.668, 8.379], [5.994, 0.144, 10.917], [6.055, -0.046, 13.969], [8.622, 8.436, 7.592], [8.923, 5.978, 14.897], [7.184, 4.619, 10.121], [3.623, 1.333, 9.384], [5.036, 1.424, 11.493], [9.582, 4.357, 8.836], [0.354, 4.46, 6.604], [10.049, 5.386, 13.829], [4.675, 0.869, 5.119], [4.265, 4.461, 6.288], [5.098, 5.662, 13.092], [3.661, 10.243, 5.724], [2.704, 5.804, 9.281], [8.454, 5.859, 7.011], [1.478, 4.55, 12.259], [5.608, 1.663, 7.456], [8.141, 2.234, 13.102], [6.298, 7.531, 6.708], [1.643, 1.919, 19.098], [5.497, 1.639, 23.741], [8.861, 6.955, 18.047], [4.059, 1.638, 22.215], [5.739, 1.585, 17.409], [9.315, 5.134, 22.211], [5.172, 10.387, 21.928], [7.942, 5.132, 23.679], [2.646, 6.894, 21.736], [9.309, 1.638, 22.212], [6.643, 3.573, 17.702], [4.057, 8.639, 22.221], [2.644, 10.391, 21.733], [6.645, 10.386, 23.313], [7.904, 3.378, 21.728], [2.496, 6.658, 19.631], [6.647, 6.886, 23.313], [6.648, 3.383, 23.311], [4.431, 8.783, 16.09], [3.555, 8.602, 19.925], [2.686, 8.643, 23.693], [-0.235, 5.299, 18.054], [6.612, 5.045, 19.744], [7.898, 6.888, 21.728], [2.745, 0.085, 19.606], [7.547, 10.311, 19.573], [0.245, 8.638, 23.74], [9.131, 5.138, 19.947], [1.395, 6.888, 23.318], [7.848, 3.406, 19.476], [5.18, 3.386, 21.92], [9.109, 1.609, 20.108], [8.93, 10.4, 18.042], [2.868, 3.37, 19.674], [-0.069, 3.386, 21.92], [5.503, 5.134, 23.741], [-0.154, 1.369, 18.481], [6.356, 8.662, 19.752], [0.784, 7.083, 18.802], [1.396, 3.386, 23.314], [6.434, 10.074, 17.63], [0.113, 8.968, 16.507], [-0.076, 6.888, 21.927], [8.933, 8.66, 20.087], [-0.078, 10.389, 21.927], [7.524, 6.881, 19.564], [1.392, 10.389, 23.317], [7.938, 8.638, 23.683], [4.092, 3.16, 18.111], [4.905, 8.659, 18.108], [2.688, 1.638, 23.689], [2.653, 3.384, 21.732], [5.255, 4.965, 18.056], [5.172, 6.889, 21.93], [0.251, 5.135, 23.74], [9.309, 8.639, 22.213], [4.064, 5.135, 22.216], [1.428, 5.123, 16.721], [4.541, 1.835, 15.806], [9.581, 0.286, 14.789], [7.894, 10.389, 21.726], [3.963, 5.191, 19.955], [3.872, 1.641, 20.239], [5.498, 8.637, 23.743], [0.877, 10.041, 19.089], [8.822, 7.537, 15.0], [0.245, 1.641, 23.742], [6.659, 1.632, 19.359], [-0.378, 8.618, 18.325], [0.629, 1.41, 16.566], [2.691, 5.137, 23.685], [7.938, 1.633, 23.686], [0.648, 9.357, 10.961], [3.998, 0.06, 18.111], [7.177, 1.667, 15.919], [1.461, 4.8, 19.37], [6.058, 6.869, 17.995], [5.787, 2.323, 14.011], [4.173, 5.044, 16.293], [2.618, 2.984, 16.03], [2.823, 6.163, 16.394], [5.591, 9.274, 11.661], [2.163, 9.954, 14.987], [3.148, 6.518, 12.458], [0.981, 2.624, 14.035], [0.576, 10.362, 15.598], [3.908, 8.777, 13.488], [2.608, 7.219, 14.98], [7.876, 9.56, 15.59], [9.32, 2.605, 15.176], [9.212, 5.045, 16.19], [6.364, 7.894, 13.851]]}, "run_times": ["melt and quench of 2 cells with the learned potential PET-MAD, 64 runs (164 atoms): 2,437 to 4,564 s each on 4 vCPUs (AMD EPYC, Intel Xeon).", "r²SCAN relaxation, 128 runs (164 atoms): 139 to 1,220 s each on 16 vCPUs (AMD EPYC, Intel Xeon).", "HSE06 single point, 4 runs (164 atoms): 522 to 1,167 s each on 16 vCPUs (AMD EPYC, Intel Xeon)."]}